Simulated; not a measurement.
{"formula": "Li(NH3)I", "space_group": "Cmc2_1", "property": "infrared spectrum", "method": {"name": "r²SCAN+rVV10, from the harmonic vibrations at Γ and the Born charges, with the response to a field in r²SCAN", "program": "dft", "known_error": "In our tests of r²SCAN on 200 measured infrared and Raman lines of 41 crystals, half of the frequencies were within 1.6% and nine in ten within 7%, soft ones worst, but no intensity was compared with a measurement."}, "notes": ["By symmetry, the optical modes are 7A2, seen in Raman spectra alone; and 10A1 + 6B1 + 10B2, seen in both Raman and infrared spectra.", "Only a few kinds of bond are examined in naming a mode's motion, so it may also stretch others.", "The lines are at their harmonic, transverse frequencies. Stability away from Γ wasn't calculated. Intensities are areas, averaged over directions and for a mole of the formula as it's written. A relative one has the largest as 100, and is null where symmetry forbids the line. Brackets give the direction of the field that is absorbed. Only the main shares of the kinetic energy are given.", "Harmonic stretches of bonds to H lie several per cent above the real ones.", "The values leave out spin–orbit coupling.", "The remaining notes are on the crystal's structure and ground state.", "The gap in r²SCAN+rVV10 is typically 20 to 30% too narrow, by our tests.", "With spin–orbit coupling a gap in r²SCAN+rVV10 is usually too narrow, so it needn't be nearer the real one than the gap without."], "caution": "Some of these results are doubtful; see the notes after them.", "values": {"infrared_active_lines": 26, "strongest_line_cm-1": 434, "its_intensity_km_per_mol": 163, "total_intensity_km_per_mol": 1407, "highest_polar_longitudinal_frequency_cm-1": 3530, "lines": [{"frequency_cm-1": 43, "symmetry": "A2", "relative_intensity": null, "raman_active": true, "kinetic_energy": "H 91%", "motion": "turns NH₃ groups"}, {"frequency_cm-1": 48, "symmetry": "A2", "relative_intensity": null, "raman_active": true, "kinetic_energy": "I 85%"}, {"frequency_cm-1": 50, "symmetry": "B2 (∥ b)", "relative_intensity": 0, "raman_active": true, "kinetic_energy": "I 88%"}, {"frequency_cm-1": 55, "symmetry": "A1 (∥ c)", "relative_intensity": 0, "raman_active": true, "kinetic_energy": "I 92%"}, {"frequency_cm-1": 82, "symmetry": "B1 (∥ a)", "relative_intensity": 9, "raman_active": true, "kinetic_energy": "H 100%", "motion": "turns NH₃ groups"}, {"frequency_cm-1": 112, "symmetry": "A2", "relative_intensity": null, "raman_active": true, "kinetic_energy": "N 72%, H 25%", "motion": "shifts NH₃ groups"}, {"frequency_cm-1": 115, "symmetry": "B1 (∥ a)", "relative_intensity": 4, "raman_active": true, "kinetic_energy": "N 64%, H 25%", "motion": "shifts NH₃ groups"}, {"frequency_cm-1": 122, "symmetry": "A1 (∥ c)", "relative_intensity": 7, "raman_active": true, "kinetic_energy": "N 57%, H 15%", "motion": "shifts NH₃ groups"}, {"frequency_cm-1": 135, "symmetry": "B2 (∥ b)", "relative_intensity": 10, "raman_active": true, "kinetic_energy": "N 66%, H 22%", "motion": "shifts NH₃ groups"}, {"frequency_cm-1": 138, "symmetry": "B2 (∥ b)", "relative_intensity": 5, "raman_active": true, "kinetic_energy": "N 53%, Li 20%, I 15%", "motion": "shifts NH₃ groups"}, {"frequency_cm-1": 145, "symmetry": "A1 (∥ c)", "relative_intensity": 0, "raman_active": true, "kinetic_energy": "N 65%, H 18%", "motion": "shifts NH₃ groups"}, {"frequency_cm-1": 225, "symmetry": "A2", "relative_intensity": null, "raman_active": true, "kinetic_energy": "Li 86%"}, {"frequency_cm-1": 226, "symmetry": "B1 (∥ a)", "relative_intensity": 60, "raman_active": true, "kinetic_energy": "Li 84%"}, {"frequency_cm-1": 249, "symmetry": "A1 (∥ c)", "relative_intensity": 38, "raman_active": true, "kinetic_energy": "Li 89%"}, {"frequency_cm-1": 270, "symmetry": "B2 (∥ b)", "relative_intensity": 23, "raman_active": true, "kinetic_energy": "Li 84%"}, {"frequency_cm-1": 434, "symmetry": "B1 (∥ a)", "relative_intensity": 100, "raman_active": true, "kinetic_energy": "H 76%", "motion": "turns NH₃ groups"}, {"frequency_cm-1": 462, "symmetry": "A2", "relative_intensity": null, "raman_active": true, "kinetic_energy": "H 79%", "motion": "turns NH₃ groups"}, {"frequency_cm-1": 488, "symmetry": "B2 (∥ b)", "relative_intensity": 55, "raman_active": true, "kinetic_energy": "Li 62%, N 22%, H 16%"}, {"frequency_cm-1": 488, "symmetry": "A1 (∥ c)", "relative_intensity": 47, "raman_active": true, "kinetic_energy": "Li 67%, N 22%"}, {"frequency_cm-1": 491, "symmetry": "A1 (∥ c)", "relative_intensity": 39, "raman_active": true, "kinetic_energy": "H 76%", "motion": "turns NH₃ groups"}, {"frequency_cm-1": 519, "symmetry": "B2 (∥ b)", "relative_intensity": 28, "raman_active": true, "kinetic_energy": "H 62%, Li 25%", "motion": "turns NH₃ groups"}, {"frequency_cm-1": 1192, "symmetry": "A1 (∥ c)", "relative_intensity": 65, "raman_active": true, "kinetic_energy": "H 85%, N 15%", "motion": "bends NH₃ groups"}, {"frequency_cm-1": 1228, "symmetry": "B2 (∥ b)", "relative_intensity": 83, "raman_active": true, "kinetic_energy": "H 85%", "motion": "bends NH₃ groups"}, {"frequency_cm-1": 1615, "symmetry": "B1 (∥ a)", "relative_intensity": 43, "raman_active": true, "kinetic_energy": "H 95%", "motion": "bends NH₃ groups"}, {"frequency_cm-1": 1633, "symmetry": "A2", "relative_intensity": null, "raman_active": true, "kinetic_energy": "H 95%", "motion": "bends NH₃ groups"}, {"frequency_cm-1": 1650, "symmetry": "A1 (∥ c)", "relative_intensity": 7, "raman_active": true, "kinetic_energy": "H 95%", "motion": "bends NH₃ groups"}, {"frequency_cm-1": 1669, "symmetry": "B2 (∥ b)", "relative_intensity": 36, "raman_active": true, "kinetic_energy": "H 95%", "motion": "bends NH₃ groups"}, {"frequency_cm-1": 3414, "symmetry": "B2 (∥ b)", "relative_intensity": 39, "raman_active": true, "kinetic_energy": "H 98%", "motion": "stretches N–H symmetrically"}, {"frequency_cm-1": 3416, "symmetry": "A1 (∥ c)", "relative_intensity": 5, "raman_active": true, "kinetic_energy": "H 98%", "motion": "stretches N–H symmetrically"}, {"frequency_cm-1": 3512, "symmetry": "B1 (∥ a)", "relative_intensity": 61, "raman_active": true, "kinetic_energy": "H 92%", "motion": "stretches N–H antisymmetrically"}, {"frequency_cm-1": 3512, "symmetry": "A2", "relative_intensity": null, "raman_active": true, "kinetic_energy": "H 92%", "motion": "stretches N–H antisymmetrically"}, {"frequency_cm-1": 3525, "symmetry": "A1 (∥ c)", "relative_intensity": 30, "raman_active": true, "kinetic_energy": "H 92%", "motion": "stretches N–H antisymmetrically"}, {"frequency_cm-1": 3527, "symmetry": "B2 (∥ b)", "relative_intensity": 68, "raman_active": true, "kinetic_energy": "H 92%", "motion": "stretches N–H antisymmetrically"}]}, "structure": {"cell": {"a": 4.523, "b": 14.207, "c": 5.894}, "sites": [["Li", "4a", 0, 0.1739, 0], ["N", "4a", 0, 0.0726, 0.235], ["H", "4a", 0, 0.1023, 0.3921], ["H", "8b", 0.179, 0.0292, 0.2305], ["I", "4a", 0, 0.3468, 0.2243]], "relaxed_in": "r²SCAN+rVV10", "starting_structure": "a calculated one from the Materials Project"}, "ground_state": {"method": "r²SCAN+rVV10", "program": "dft", "energy_above_hull_meV_per_atom": 0, "magnetic_order": "none"}, "notes_on_the_results": {"notes": ["The second strongest line, at 1228 cm⁻¹, is 83% as strong as the strongest, so a small error could make them change places.", "The Born charges, as means over directions and each element's atoms, are 1.01 for Li, −0.84 for N, 0.29 for H and −1.04 for I.", "The polar mode at 82 cm⁻¹ is so soft that a small error in the forces would move it far.", "The lowest vibration at Γ, at 43 cm⁻¹, is too near zero to tell whether the crystal would distort.", "The remaining notes are on the crystal's structure and ground state.", "The crystal's relaxation began in space group P2_1 with 12 atoms in the primitive cell, and ended within 0.03 Å of the higher symmetry of space group Cmc2_1."]}, "run_times": {"this_property": ["r²SCAN+rVV10 finite-difference Γ-point phonons with their ground state (12 atoms, 54 k-points): 75 s on 16 vCPUs (Intel Xeon).", "r²SCAN DFPT permittivity and Born charges with their ground state (12 atoms, 54 k-points, further k-points of its own for the field's response): 9 s on 16 vCPUs (AMD EPYC).", "Together these used 22 vCPU-minutes."]}}